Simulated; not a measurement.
{"formula": "PuSbCl6", "space_group": "R-3", "property": "band gap", "method": {"name": "HSE06, without phonons or spin–orbit coupling", "program": "dft", "known_error": "We have no test on such magnets, and in our tests on four magnetic dioxides of actinides HSE06 missed the measured gap by 0.3 eV on average."}, "notes": ["The least direct gap is taken within one spin.", "Spin–orbit coupling, which is left out, splits a partly filled f shell, and may change this gap markedly.", "Coordinates of k are in the reciprocal axes of the conventional cell.", "The remaining notes are on the crystal's structure and ground state.", "A partly filled 5f shell has several states in r²SCAN, and a calculation can end in one that is up to 0.1 eV per atom above the lowest, with another gap and another ranking of the magnetic orders.", "r²SCAN puts the filled 5f levels of plutonium too high and the empty ones too low, so the real gap may be much wider than r²SCAN's, as it was by 1.5 to 2 eV in our tests of three dioxides.", "r²SCAN+rVV10 can choose the wrong magnetic order, or give one to a crystal that really has none."], "caution": "The crystal's structure or ground state is in some doubt; see the notes after the results.", "structure": {"cell": {"a": 6.509, "c": 18.473}, "sites": [["Pu", "3a", 0, 0, 0], ["Sb", "3b", 0, 0, 0.5], ["Cl", "18f", 0.0052, 0.3248, 0.2486]], "relaxed_in": "r²SCAN+rVV10", "starting_structure": "a calculated one from the Alexandria database"}, "values": {"band_gap_eV": 2.94, "gap_type": "indirect", "valence_top_at": "zone-boundary point k = (0, 0, 1.5)", "conduction_bottom_at": "zone-boundary point k = (0, 0.5, 1)", "least_direct_gap_eV": 3.22, "least_direct_gap_at": "zone-boundary point k = (0, 0, 1.5)", "band_gap_with_spin_orbit_eV": null}, "ground_state": {"method": "r²SCAN+rVV10", "program": "dft", "energy_above_hull_meV_per_atom": 93, "band_gap_eV": 0.98, "band_gap_with_spin_orbit_eV": 0.78, "magnetic_order": "ferromagnetic", "kind_of_order_is_decided_in_this_method": false}, "notes_on_the_results": {"notes": ["Both edges belong to the majority spin.", "HSE06 with spin–orbit coupling isn't set up here for magnets. The change that the coupling makes in r²SCAN+rVV10 would leave a gap of 2.74 eV, but what it does to this partly filled shell there needn't hold in HSE06.", "The remaining notes are on the crystal's structure and ground state.", "The ground state's moments on plutonium are the spins alone, without the orbital moments that spin–orbit coupling brings. The real moments on plutonium, and their order, may be quite different, or they may vanish.", "The magnetic order is undecided, since the lowest states are too close to rank with confidence.", "A distortion to a lower symmetry strains the crystal by up to 0.5%, which is averaged out in the structure that is given."]}, "run_times": {"this_property": ["HSE06 single point with band energies, 2 runs (8 atoms, 48 k-points, bands at 4 k-points, spin-polarised): 4.7 to 6.3 min each on 16 vCPUs (Intel Xeon).", "PBEsol+U single point, 2 runs (8 atoms, 12 k-points, spin-polarised): 6 to 25 s each on 4 vCPUs (Intel Xeon).", "PBEsol+U search for the lowest filling of the orbitals (8 atoms, 12 k-points, spin-polarised, light settings): 88 s on 4 vCPUs (Intel Xeon).", "Together these used 3.1 vCPU-hours."]}}